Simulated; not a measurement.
{"material": "amorphous Hf₃₇Ta₃₀Si₂₇Nb₆ oxide", "family": "amorphous high-κ oxides", "design": {"base": "Hf", "second": "Si", "second_percent": 27, "third": "Nb", "third_percent": 6, "fourth": "Ta", "fourth_percent": 30, "nitrogen": 0}, "nominal_atomic_percent": {"Hf": 11.64, "Nb": 1.89, "O": 68.55, "Si": 8.49, "Ta": 9.43}, "method": "One cell of this glass, which learned potentials quenched from the melt and DFT then relaxed. One cell's values scatter about the glass's. Springs kept the hot anions from pairing. So fast a quench leaves more disorder than a real glass has, and the composition may really crystallise or unmix. VASP then calculated the cells in r²SCAN+rVV10 at one k-point, without spin. A cell counts as relaxed if no force is over 0.15 eV/Å. A learned potential proposes how the ions follow a strain or a field, and directions in which it slides are pinned. That can leave one cell's modulus a fifth too high. The moduli are Voigt's averages, an upper bound. Neighbours are counted within 1.32 times the cation's usual distance to its three nearest anions, and their means are over the cations. The mean bond length averages each kind of bond's median. The formation energy is from the elements' crystals and molecules, whose runs had their own cutoff and k-meshes, with no correction. The electrons' responses are plain r²SCAN's. The spectrum is of independent electrons on a finer mesh, with the empty bands raised by HSE06's shift. Tauc's line is fitted where α is 30,000 to 200,000 per cm, and no gap is given where it ends well below the cells' lowest transitions. The index is at 633 nm, from ε∞ in a finite field, with that spectrum's dispersion.", "check_against_measurements": {"summary": "Against measurements on dense films and bulk glasses of oxides and oxynitrides, this method's mean error, and its root-mean-square error in a change, were: density 1% low and 5% (45 cases); Young's modulus 18% low and 21% (29 cases); index 1% high and 3% (34 cases); dielectric constant κ 3% low and 37% (76 cases); Tauc gap 13% low and 23% (31 cases, and 1 with no value). Over amorphous materials of all sorts, they were 1% high and 2% for 50 bond lengths, and 1% high and 13% for 53 coordination numbers. No formation energy or thermal conductivity was compared.", "properties": {"density": {"bar": "met", "least_change_taken_as_resolved": "12%"}, "Young's modulus": {"bar": "missed, with an error in a change of 21% (23% among films), against a bar of 11% and 64% for predicting no change", "least_change_taken_as_resolved": "26%"}, "refractive index": {"bar": "missed, with an error in a change of 4.1% among films, against a bar of 3.5% and 19% for predicting no change", "least_change_taken_as_resolved": "7%"}, "dielectric constant κ": {"bar": "missed, with an error in a change of 37% (45% among films), against a bar of 15% and 90% for predicting no change", "least_change_taken_as_resolved": "57%"}, "Tauc gap": {"bar": "missed, with an error in a change of 23%, against a bar of 9% and 39% for predicting no change", "least_change_taken_as_resolved": "26%"}, "mean bond length": {"bar": "missed, with an error in a change of 2.7% among films, against a bar of 2% and 22% for predicting no change", "least_change_taken_as_resolved": "4%"}, "mean coordination number": {"bar": "missed, with an error in a change of 13% (15% among films), against a bar of 10% and 69% for predicting no change", "least_change_taken_as_resolved": "17%"}}}, "atoms_in_the_cell": {"Hf": 12, "Nb": 1, "O": 67, "Si": 9, "Ta": 9}, "density_g_per_cm3": 6.492, "youngs_modulus_gpa": 89.81, "mean_coordination": 5.29, "mean_bond_length_angstrom": 1.941, "formation_energy_ev_per_atom": -3.224, "bulk_modulus_gpa": 64.485, "shear_modulus_gpa": 35.417, "failures": [], "structure_from_the_learned_potential": {"cubic_cell_side_angstrom": 10.996, "positions_angstrom": {"Hf": [[9.814, 7.003, 9.239], [4.879, 0.577, 9.105], [8.807, 5.858, 3.799], [6.967, 10.56, 0.263], [5.131, 0.855, 5.969], [9.881, 9.189, 1.164], [4.313, 1.659, 1.11], [10.496, 4.68, 1.184], [10.481, 1.276, 10.72], [5.724, 7.129, 9.975], [7.061, 8.874, 4.825], [8.314, 1.166, 4.964]], "Nb": [[1.856, 10.629, 8.42]], "O": [[9.148, 7.594, 4.776], [8.325, 1.777, 3.055], [9.115, 6.063, 1.898], [5.755, 9.284, 3.002], [7.483, 8.52, 6.704], [7.765, 8.94, 1.407], [2.39, 8.439, 4.773], [9.94, 4.065, 3.105], [10.584, 8.756, 2.926], [9.661, 5.132, 10.363], [9.249, 2.005, 9.368], [3.137, 8.116, 7.305], [6.239, 2.343, 4.899], [6.466, 3.603, 2.564], [1.219, 4.211, 7.117], [0.811, 9.027, 8.287], [3.545, 6.282, 10.375], [6.629, 10.871, 5.11], [7.729, 6.57, 9.821], [5.852, 5.059, 10.601], [8.328, 2.578, 6.45], [8.992, 8.833, 8.886], [3.901, 1.999, 3.081], [5.632, 7.516, 0.952], [10.448, 4.668, 5.317], [0.898, 6.517, 9.242], [4.789, 4.488, 4.16], [10.937, 9.356, 5.563], [0.746, 0.868, 9.285], [7.064, 0.449, 9.441], [1.171, 5.787, 1.042], [4.791, 2.434, 10.227], [10.182, 1.901, 4.894], [5.9, 1.888, 7.669], [4.125, 6.159, 5.914], [8.179, 3.364, 0.733], [2.783, 9.797, 2.402], [7.12, 7.242, 3.37], [3.978, 10.749, 4.755], [10.979, 2.82, 0.762], [2.522, 5.131, 4.036], [3.426, 10.169, 9.228], [5.15, 8.428, 5.515], [5.412, 7.179, 8.024], [3.416, 2.68, 5.848], [2.197, 8.828, 0.155], [6.495, 1.358, 1.309], [8.773, 10.087, 4.319], [0.839, 6.728, 6.291], [10.641, 7.835, 10.988], [0.435, 10.535, 0.931], [1.203, 2.94, 3.891], [6.493, 9.048, 9.807], [4.187, 7.151, 3.363], [2.639, 0.7, 0.657], [8.314, 0.188, 7.224], [7.477, 3.844, 8.752], [9.008, 10.954, 0.418], [2.02, 10.528, 6.609], [5.536, 10.438, 7.495], [3.221, 1.466, 8.103], [9.887, 5.797, 7.643], [2.275, 3.618, 9.643], [3.622, 3.67, 1.086], [7.408, 4.788, 4.681], [5.013, 10.932, 0.104], [4.229, 4.302, 8.243]], "Si": [[7.462, 2.5, 1.936], [4.505, 7.511, 6.744], [2.057, 10.233, 1.016], [0.104, 5.344, 6.688], [6.278, 3.787, 4.169], [6.503, 8.091, 2.129], [3.895, 5.935, 4.338], [9.965, 8.966, 4.395], [10.679, 3.299, 4.353]], "Ta": [[7.484, 9.687, 8.123], [3.017, 3.24, 4.118], [7.829, 1.973, 8.091], [3.958, 4.236, 10.365], [1.44, 8.53, 6.459], [1.757, 7.007, 10.755], [7.756, 4.661, 10.312], [2.774, 3.315, 7.81], [3.819, 9.14, 3.833]]}}, "structure_relaxed_by_dft": {"cubic_cell_side_angstrom": 10.989, "positions_angstrom": {"Hf": [[9.797, 6.987, 9.232], [4.874, 0.568, 9.118], [8.812, 5.856, 3.802], [6.961, 10.545, 0.282], [5.117, 0.862, 5.97], [9.87, 9.182, 1.143], [4.321, 1.659, 1.119], [10.47, 4.672, 1.171], [10.495, 1.261, 10.726], [5.709, 7.122, 9.969], [7.057, 8.883, 4.827], [8.306, 1.161, 4.975]], "Nb": [[1.86, 10.649, 8.404]], "O": [[9.171, 7.593, 4.762], [8.32, 1.772, 3.062], [9.119, 6.082, 1.893], [5.759, 9.283, 2.993], [7.489, 8.503, 6.692], [7.767, 8.917, 1.411], [2.384, 8.424, 4.768], [9.921, 4.058, 3.095], [10.583, 8.789, 2.907], [9.65, 5.135, 10.346], [9.231, 1.995, 9.397], [3.133, 8.107, 7.31], [6.236, 2.344, 4.908], [6.47, 3.609, 2.573], [1.216, 4.219, 7.108], [0.816, 9.047, 8.286], [3.538, 6.27, 10.353], [6.619, 10.869, 5.114], [7.709, 6.563, 9.81], [5.836, 5.043, 10.581], [8.331, 2.569, 6.458], [8.967, 8.82, 8.909], [3.928, 1.982, 3.087], [5.639, 7.486, 0.957], [10.44, 4.67, 5.3], [0.894, 6.517, 9.203], [4.782, 4.484, 4.156], [10.942, 9.371, 5.559], [0.749, 0.908, 9.255], [7.05, 0.444, 9.449], [1.164, 5.764, 1.019], [4.771, 2.426, 10.227], [10.179, 1.894, 4.895], [5.893, 1.87, 7.67], [4.121, 6.153, 5.911], [8.197, 3.39, 0.756], [2.786, 9.807, 2.401], [7.12, 7.229, 3.383], [3.981, 10.741, 4.757], [10.968, 2.812, 0.775], [2.508, 5.131, 4.033], [3.415, 10.165, 9.237], [5.143, 8.433, 5.509], [5.429, 7.189, 8.011], [3.417, 2.677, 5.842], [2.213, 8.822, 0.155], [6.503, 1.373, 1.291], [8.768, 10.086, 4.327], [0.83, 6.731, 6.273], [10.655, 7.825, 10.965], [0.44, 10.522, 0.905], [1.2, 2.932, 3.878], [6.468, 9.044, 9.812], [4.201, 7.149, 3.362], [2.643, 0.708, 0.646], [8.299, 0.173, 7.23], [7.453, 3.828, 8.745], [9.0, 10.939, 0.411], [2.054, 10.518, 6.59], [5.531, 10.417, 7.499], [3.227, 1.454, 8.093], [9.871, 5.786, 7.635], [2.267, 3.609, 9.638], [3.628, 3.681, 1.114], [7.407, 4.793, 4.69], [5.007, 10.916, 0.128], [4.227, 4.291, 8.237]], "Si": [[7.469, 2.507, 1.941], [4.505, 7.509, 6.736], [2.067, 10.228, 1.007], [0.101, 5.346, 6.675], [6.275, 3.791, 4.18], [6.502, 8.069, 2.137], [3.887, 5.929, 4.332], [9.972, 8.974, 4.386], [10.668, 3.294, 4.344]], "Ta": [[7.453, 9.668, 8.123], [3.018, 3.235, 4.101], [7.823, 1.964, 8.104], [3.936, 4.241, 10.372], [1.438, 8.532, 6.463], [1.731, 7.008, 10.734], [7.739, 4.655, 10.304], [2.77, 3.31, 7.798], [3.817, 9.132, 3.836]]}}, "run_times": ["melt and quench on the learned potential PET-MAD-S 1.6 (with VASP's single points, to correct its pressure), 6 runs (98 to 102 atoms): 6,180 to 7,715 s each on 4 vCPUs (AMD EPYC).", "r²SCAN+rVV10 relaxation in VASP, 6 runs (98 to 102 atoms): 259 to 1,085 s each on 16 vCPUs (AMD EPYC, Intel Xeon).", "r²SCAN response to a field in VASP, 4 runs (98 to 102 atoms): 964 to 2,222 s each on 16 vCPUs (Intel Xeon).", "r²SCAN+rVV10 force constants in VASP, 4 runs (98 to 102 atoms): 602 to 815 s each on 16 vCPUs (AMD EPYC, Intel Xeon).", "r²SCAN+rVV10 elastic constants in VASP, with no result: 1,502 s on 16 vCPUs (AMD EPYC).", "HSE06 levels in VASP, 4 runs (98 to 102 atoms): 124 to 519 s each on 16 vCPUs (AMD EPYC, Intel Xeon).", "r²SCAN optical spectrum in VASP, 4 runs (98 to 102 atoms): 519 to 1,007 s each on 16 vCPUs (AMD EPYC, Intel Xeon).", "r²SCAN+rVV10 elastic constants in VASP, 5 runs (98 to 102 atoms): 941 to 2,187 s each on 16 vCPUs (AMD EPYC, Intel Xeon)."]}